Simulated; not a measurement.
{"formula": "Tl3NpSb2Se6", "space_group": "C2/m", "property": "Mössbauer parameters", "of": {"nucleus": "237Np"}, "method": {"name": "r²SCAN+rVV10", "program": "dft", "known_error": "In our tests its isomer shifts missed 6 measured ones by 6 mm/s on average, of a range of 92."}, "notes": ["The parameters are for atoms at rest. They are calculated with harder PAW data than usual. Velocities are for the γ ray of 59.54 keV. The coupling is eQVzz, for the ground level's tabulated quadrupole moment Q of +3886 mb (Stone, IAEA, INDC(NDS)-0833, 2021).", "The isomer shift is against NpAl₂, from the density at the nucleus by a straight line that is fitted to the measured shifts of 6 sites. So few sites, of which only one is in a metal, make the known error itself unsure. The one of Np(VI) was missed by 16 mm/s when it was left out of the fit. We haven't compared this nucleus's calculated couplings with measured ones.", "Spin–orbit coupling is left out, which can move the gradients at and beside Tl, Np and Sb. In our tests it moved some heavy elements' by next to nothing, and Bi's in Bi₂Se₃ by over half.", "The gradients are those of the magnetic state, whose order, uneven filling of the orbitals or slight distortion can give a site a gradient or an asymmetry that the structure's symmetry forbids.", "The remaining notes are on the crystal's structure and ground state.", "A partly filled 5f shell has several states in r²SCAN, and a calculation can end in one that is up to 0.1 eV per atom above the lowest, with another gap and another ranking of the magnetic orders.", "The ground state's moments on neptunium are the spins alone, without the orbital moments that spin–orbit coupling brings. The real moments on neptunium, and their order, may be quite different, or they may vanish.", "r²SCAN puts the filled 5f levels of neptunium too high and the empty ones too low, so the real gap may be much wider than r²SCAN's.", "The ground state's band edges weren't searched for again with spin–orbit coupling, so its gap with that may be too wide. The ground state's two gaps alone don't show whether spin–orbit coupling has inverted the bands.", "With spin–orbit coupling a gap in r²SCAN+rVV10 is usually too narrow, unless the bands are inverted, so it needn't be nearer the real one than the gap without.", "r²SCAN+rVV10 can choose the wrong magnetic order, or give one to a crystal that really has none."], "values": {"sites": {"Np": {"isomer_shift_mm_per_s": 21, "quadrupole_coupling_mm_per_s": null}}}, "structure": {"cell": {"a": 7.266, "b": 12.569, "c": 7.974, "beta": 107.67}, "sites": [["Tl", "2a", 0, 0, 0], ["Tl", "4g", 0, 0.3362, 0], ["Np", "2d", 0, 0.5, 0.5], ["Sb", "4h", 0, 0.1663, 0.5], ["Se", "4i", 0.2312, 0, 0.7092], ["Se", "8j", 0.2404, 0.3311, 0.7131]], "relaxed_in": "r²SCAN+rVV10", "starting_structure": "a calculated one from the Alexandria database"}, "ground_state": {"method": "r²SCAN+rVV10", "program": "dft", "energy_above_hull_meV_per_atom": 8, "magnetic_order": "antiferromagnetic"}, "notes_on_the_results": {"notes": ["At Np the calculation gives a quadrupole coupling eQVzz of +10.23 mm/s, from Vzz = +5.23 and η = 0.48, with Vzz in 10²¹ V/m².", "No quadrupole coupling is given as a value, since the f shell may be partly filled, and this calculation can't be relied on for which of its orbitals are filled.", "No hyperfine field is given, since at Np it usually comes mostly from the 5f electrons' orbital moment, which needs spin–orbit coupling."]}, "run_times": {"this_property": ["r²SCAN+rVV10 single point with electric field gradients (24 atoms, 60 k-points, spin-polarised, 800 eV cutoff): 13 min on 32 vCPUs (Intel Xeon)."]}}